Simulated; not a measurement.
{"formula": "Ba6PdAg", "space_group": "P-31c", "property": "phonon-limited electrical resistivity", "method": {"name": "An attempt at harmonic phonons and their coupling to the electrons by linear response in r²SCAN, without spin–orbit coupling, and then at the Boltzmann equation, whose result our own script scales to the converged plasma energy", "program": "dft", "known_error": "In our tests it gave 0.35 to 1.6 times the measured resistivities of 37 compounds, and typically 0.85 times."}, "notes": ["Spin fluctuations are left out, and if they are strong here they would add to the resistivity.", "The remaining notes are on the crystal's structure and ground state.", "r²SCAN can give a metal moments that are too large, or that the real one lacks, and can choose the wrong order."], "caution": "Some of these results are doubtful; see the notes after them.", "values": {"resistivity_300K_microohm_cm": null}, "structure": {"cell": {"a": 8.02, "c": 15.393}, "sites": [["Ba", "12i", 0.0002, 0.3228, 0.6209], ["Pd", "2b", 0, 0, 0], ["Ag", "2c", "1/3", "2/3", 0.25]], "relaxed_in": "r²SCAN", "starting_structure": "a calculated one from the Alexandria database"}, "ground_state": {"method": "r²SCAN", "program": "dft", "energy_above_hull_meV_per_atom": 14, "magnetic_order": "ferromagnetic", "kind_of_order_is_decided_in_this_method": false}, "notes_on_the_results": {"notes": ["No value is given. The ground state has moments, which a run in PBEsol didn't keep, and this calculation is of the crystal without them.", "The run's numbers follow all the same. They may be far off.", "The DFT code relaxed the crystal again in r²SCAN, where its volume is 0.3% smaller. Linear response gave its harmonic phonons and their coupling to the electrons, on a mesh that stands for a supercell 15 Å wide. The electrons' smearing of 0.4 eV, with which the phonons were calculated, can hide a weak charge-density wave. For the sums over the Fermi surface, the phonons and their coupling were interpolated onto a much denser mesh.", "By the Boltzmann equation, phonons give a perfect crystal 94.7 μΩ cm at 300 K, as the inverse of its mean conductivity. It is 124 in the plane of a and b, and 64.5 along c.", "Carriers, in r²SCAN: a plasma energy of 1.65 eV, 0.73 states per eV per atom at the Fermi level, and a root mean square speed of 0.28 × 10⁶ m/s. The plasma energy is a root mean square over directions. It is 1.39 in the plane of a and b, and 2.07 along c.", "Scattering: λ = 0.21, and λ_tr = 0.22 with each collision counted by how much it turns the current. Half of λ_tr comes from phonons under 5.5 meV. The lifetime, by Drude's formula, is 19.1 fs.", "In μΩ cm, the resistivity is 1207 λ_tr over the square of the plasma energy in eV, times 1.00 for how fully 300 K excites the phonons, and times 0.99 for the rest: the current favours the states that scatter least, and the bands change within kT of the Fermi level. With only the temperature and the phonons' excitation changed, as in Ziman's formula, it rises by 0.337% per K at 300 K, and falls to 22.7 μΩ cm at 77 K, where that formula errs high. Half of the resistivity at 77 K comes from phonons under 5.3 meV.", "The mean free path, weighted by the current, is 6.11 nm. A square wire 8 nm wide along c, the best of three directions at right angles, would have 97.1 μΩ cm, if its walls scatter every electron diffusely. Wires in other directions may differ: in our two tests on cubic metals, they gave up to 7% more in NiAl, and about twice as much in ReO₃.", "By Drude's formula, the resistivity is scaled from the plasma energy on the Fermi surface's mesh to the converged one. The mean free path isn't scaled, and its change with the mesh isn't given. With an eighth of the points on the mesh for the Fermi surface, the resistivity comes out 4% higher, and changes by up to 4% along single directions, and the wire's differs by 3%. The full mesh's density of states is within 3% of the converged one. The phonons' own mesh wasn't refined. At q = (0, 0, 0.5) and q = (0.5, 0, 0.5) in the reciprocal axes of the cell that is given, where a distortion would double the primitive cell, the phonons are merely interpolated, so an instability there could be missed.", "The remaining notes are on the crystal's structure and ground state.", "The magnetic order is undecided, since no order with opposed spins was tried."]}, "run_times": {"this_property": ["r²SCAN single point (16 atoms, 12 k-points): 17 s on 4 vCPUs (Intel Xeon).", "r²SCAN relaxation, 2 runs (16 atoms): 28 s (75 k-points, 3 steps) and 32 s (144 k-points, 2 steps) on 16 vCPUs (Intel Xeon).", "r²SCAN DFPT electron–phonon coupling with its ground state, Boltzmann resistivity and Eliashberg equations (16 atoms, 32 k-points, 4-point q-mesh, 864-point fine k- and q-mesh): 73 min on 60 vCPUs (Intel Xeon).", "Together these used 73 vCPU-hours."]}}